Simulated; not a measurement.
{"material": "amorphous SiO₂/largely crystalline HfO₂ with an oxide layer of 50% Al and 50% Ga", "family": "dipole layers between amorphous silica and largely crystalline hafnia", "design": {"dopant": "Ga", "codopant": "Al", "share": 50}, "added_cations_1e14_per_cm2": {"Al": 3.63, "Ga": 3.63}, "method": "Learned potentials made this structure. NEP89 quenched the two films, and PET-MAD relaxed them, and then, with every mass set to 25 u, melted the middle of the stack at 5000 K, held it at 3200 K for 4.5 ps, cooled it to 1400 K in 9 ps and then to 100 K, and relaxed it. r²SCAN at 500 eV (PAW, Γ point, dipole correction) then relaxed it for up to 12 steps, towards 0.12 eV/Å. Atoms tagged 0 stayed where the potentials put them, and those tagged 2 moved as one body. The undoped stacks' and crystalline oxides' values were calculated beforehand in the DFT code, with the same PAW files. A threshold shift is the vacuum step of a blank, which is the same stack with a layer of HfO₂, less this stack's.", "check_against_measurements": "This method missed its check: for six elements, differences between mean shifts were 0.32 V off, where 0.25 was allowed and predicting no change gives 0.44. That supports a large change's direction, and not its size. The other quantities are unchecked. Measured with Al alone, in other stacks: +40 mV for each 10¹⁴/cm² (Suarez-Segovia et al., IEEE Electron Device Letters), and +0.12 V for 0.56 nm of its oxide (Zheng et al., IEEE Transactions on Electron Devices, 2022). No measured shift was compared for Ga.", "limits": "There is no silicon channel, gate metal or fixed charge, and the layer was put at the interface by hand. The potentials have no explicit long-range electrostatics. PET-MAD's energies favour large dipoles more than r²SCAN's do, so it probably exaggerates differences between layers. The slab's free faces can set its gap. The melt's height is fixed by an assumed volume for each oxide, which the added thickness mostly repeats.", "note": "This is one small glass. Its step scatters from glass to glass by 0.6 to 1.2 V, depending on the layer, so only the mean of many is a prediction. A state's shares are as the DFT code divides it among the atoms, and another division would give other shares.", "zero_of_the_shifts": "The blank only adds HfO₂ to HfO₂, which should shift nothing, yet its vacuum step lies 0.26 ± 0.05 V from that of the stack with no layer, for an unknown cause. So the zero of these shifts is unsure by about that much, and those from the blank were mostly more negative than the measured ones.", "threshold_shift_of_all_cells_V": {"mean": 0.173, "standard_error": 0.076, "cells": 128, "mean_from_the_stack_with_no_layer": 0.437}, "r2SCAN": {"vacuum_step_hafnia_less_silica_eV": -1.483, "slab_gap_eV": 3.538, "highest_filled_state_shares": {"O": 0.95, "Si": 0.0, "Hf": 0.01, "Al": 0.04, "Ga": 0.0}, "lowest_empty_state_shares": {"O": 0.54, "Si": 0.38, "Hf": 0.05, "Al": 0.01, "Ga": 0.03}, "threshold_shift_V": 0.193, "largest_force_left_eV_per_angstrom": 0.114, "dopants": {"Al": {"effective_coordination_number": 4.07, "oxygen_bond_angstrom": 1.797, "share_of_its_oxygens_on_Si": 0.07, "share_of_its_oxygens_on_Hf": 0.64}, "Ga": {"effective_coordination_number": 4.12, "oxygen_bond_angstrom": 1.874, "share_of_its_oxygens_on_Si": 0.44, "share_of_its_oxygens_on_Hf": 0.38}}, "Si_O_Si_bridges": 43, "oxygens_on_one_Si": 9, "O_O_bonds": 0}, "structure_from_the_learned_potentials": {"cell_angstrom": [10.5, 10.5, 29.0], "elements": "O Si O Si O O O Si Si Si Si O O O O O O O Si O O O O O O O O Si Si O O O Si Si Si Si O O O O O Si O Si Si O O Si O O O Si Si Si O O Si O O O O O O O O O O Si Si O O Si O O O Hf Hf O O O O Hf Hf O O Hf O O O Hf Hf O Hf O O O O O O Hf Hf Hf O Hf Hf O O O O O O O O O Hf Hf Hf O O O O Hf Hf O O O Hf O O Hf O Hf Hf O Hf O O O O Hf O O O O O Al O O Ga O O Al Ga O O Al Ga O Ga O O Al O O", "tags": "00011100100010000111001100100010110000110000111000011111110011111011111012211122112222122111112111222211121111111112222122222211112121212212222211111111111111111111", "positions_angstrom": [[5.39, 8.342, 6.034], [2.246, 3.444, 6.117], [2.34, 6.485, 8.102], [2.286, 9.033, 11.754], [9.093, 5.252, 10.888], [8.727, 2.247, 17.748], [1.194, 2.421, 5.4], [0.856, 8.887, 6.616], [7.698, 4.689, 10.299], [4.861, 2.137, 6.732], [2.404, 6.354, 6.472], [0.125, 1.775, 7.725], [9.049, 9.829, 11.003], [1.341, 10.381, 6.178], [5.27, 7.155, 8.349], [6.27, 3.005, 6.744], [5.158, 4.375, 8.592], [3.228, 3.794, 10.256], [0.998, 1.474, 11.572], [5.098, 6.577, 12.778], [3.773, 2.955, 5.825], [7.704, 4.504, 8.628], [7.785, 2.448, 14.516], [3.352, 4.62, 12.889], [3.962, 6.274, 6.104], [1.108, 8.76, 8.213], [2.331, 8.103, 10.475], [6.443, 4.4, 7.597], [5.823, 9.786, 6.647], [7.312, 9.922, 6.058], [7.141, 0.739, 9.848], [1.628, 7.661, 5.878], [4.715, 5.201, 13.477], [6.746, 1.78, 11.019], [0.986, 2.712, 8.705], [5.941, 8.342, 9.205], [6.418, 5.698, 6.605], [5.719, 9.681, 8.276], [1.588, 10.421, 11.687], [6.238, 7.151, 16.259], [4.353, 1.982, 8.283], [0.433, 1.247, 6.221], [5.031, 0.62, 6.174], [8.786, 10.09, 6.611], [5.701, 5.676, 16.219], [5.279, 8.153, 10.685], [2.858, 8.682, 13.164], [1.553, 7.498, 9.115], [9.752, 8.802, 6.348], [9.444, 0.815, 5.759], [1.853, 4.984, 5.782], [2.496, 3.918, 11.717], [0.092, 5.154, 10.365], [6.167, 7.169, 11.696], [10.079, 1.614, 12.262], [2.091, 2.458, 12.289], [6.401, 3.171, 14.698], [5.239, 2.343, 10.673], [0.121, 3.906, 9.352], [8.699, 10.322, 8.226], [7.52, 8.446, 9.489], [6.649, 5.842, 10.83], [5.893, 4.109, 13.44], [0.366, 6.624, 9.728], [1.258, 1.742, 9.981], [2.088, 3.343, 7.716], [1.209, 4.882, 11.502], [8.163, 9.974, 9.68], [4.494, 3.124, 9.457], [7.555, 3.206, 10.944], [6.952, 0.907, 12.366], [5.295, 6.881, 6.747], [3.735, 0.505, 19.692], [7.857, 0.533, 23.596], [7.529, 9.283, 21.783], [4.786, 5.778, 19.536], [7.487, 0.538, 18.209], [0.954, 9.351, 17.942], [10.298, 0.538, 23.545], [5.0, 9.289, 21.586], [2.858, 5.71, 17.757], [2.24, 3.873, 18.303], [1.166, 4.033, 22.071], [2.606, 4.032, 23.598], [5.047, 7.537, 23.545], [9.003, 5.783, 23.171], [0.781, 2.383, 17.806], [7.857, 4.033, 23.6], [2.28, 2.283, 21.784], [10.047, 2.364, 19.494], [10.117, 9.409, 19.458], [3.456, 9.242, 17.978], [7.488, 4.009, 18.048], [6.433, 9.244, 18.026], [2.607, 0.532, 23.598], [0.311, 6.243, 17.915], [8.768, 9.97, 17.063], [0.987, 0.649, 19.867], [7.529, 2.284, 21.784], [3.751, 5.782, 23.172], [3.752, 9.281, 23.171], [6.416, 4.034, 22.073], [9.011, 7.516, 16.121], [9.607, 6.107, 19.484], [2.347, 0.425, 18.237], [2.279, 9.283, 21.783], [3.463, 2.218, 17.901], [7.926, 5.984, 18.223], [3.684, 3.996, 19.701], [8.929, 4.089, 19.543], [5.135, 2.283, 15.175], [6.243, 4.036, 19.901], [0.803, 7.616, 19.956], [0.968, 3.934, 19.899], [4.902, 2.249, 19.485], [1.166, 0.533, 22.072], [9.003, 2.283, 23.173], [10.298, 4.038, 23.542], [10.252, 2.29, 21.587], [8.904, 0.56, 19.659], [7.858, 7.533, 23.597], [1.167, 7.533, 22.07], [9.002, 9.283, 23.172], [2.607, 7.531, 23.596], [10.251, 9.292, 21.586], [10.25, 5.792, 21.586], [4.942, 9.167, 19.443], [3.569, 7.416, 19.626], [9.325, 4.387, 16.604], [2.112, 7.596, 18.241], [2.279, 5.781, 21.783], [2.382, 9.208, 15.135], [6.416, 7.533, 22.072], [5.437, 5.113, 17.718], [6.416, 0.532, 22.071], [6.698, 4.401, 15.829], [7.53, 5.782, 21.785], [10.298, 7.538, 23.542], [6.039, 7.425, 19.958], [3.752, 2.282, 23.173], [5.002, 2.289, 21.589], [5.047, 4.037, 23.544], [5.048, 0.534, 23.544], [5.0, 5.792, 21.588], [8.686, 10.096, 14.122], [9.373, 9.223, 15.572], [2.541, 3.815, 16.124], [10.391, 1.779, 15.2], [7.899, 9.762, 12.477], [6.205, 0.506, 19.93], [2.667, 7.542, 16.122], [9.986, 2.75, 16.515], [9.207, 1.441, 13.902], [8.783, 7.988, 19.2], [0.543, 9.226, 15.055], [10.032, 6.0, 16.278], [7.586, 7.741, 17.49], [6.252, 2.208, 17.968], [3.505, 2.264, 15.922], [4.383, 5.552, 15.123], [0.902, 5.804, 15.264], [2.514, 5.652, 15.864], [2.777, 0.533, 16.011], [7.216, 8.071, 12.487]]}, "structure_after_r2SCAN": {"cell_angstrom": [10.5, 10.5, 29.0], "elements": "O Si O Si O O O Si Si Si Si O O O O O O O Si O O O O O O O O Si Si O O O Si Si Si Si O O O O O Si O Si Si O O Si O O O Si Si Si O O Si O O O O O O O O O O Si Si O O Si O O O Hf Hf O O O O Hf Hf O O Hf O O O Hf Hf O Hf O O O O O O Hf Hf Hf O Hf Hf O O O O O O O O O Hf Hf Hf O O O O Hf Hf O O O Hf O O Hf O Hf Hf O Hf O O O O Hf O O O O O Al O O Ga O O Al Ga O O Al Ga O Ga O O Al O O", "tags": "00011100100010000111001100100010110000110000111000011111110011111011111012211122112222122111112111222211121111111112222122222211112121212212222211111111111111111111", "positions_angstrom": [[5.39, 8.342, 6.034], [2.246, 3.444, 6.117], [2.34, 6.485, 8.102], [2.545, 9.04, 11.646], [9.133, 5.206, 10.927], [9.27, 2.216, 17.485], [1.194, 2.421, 5.4], [0.856, 8.887, 6.616], [7.739, 4.678, 10.292], [4.861, 2.137, 6.732], [2.404, 6.354, 6.472], [0.125, 1.775, 7.725], [9.06, 9.841, 10.978], [1.341, 10.381, 6.178], [5.27, 7.155, 8.349], [6.27, 3.005, 6.744], [5.158, 4.375, 8.592], [3.261, 3.842, 10.237], [1.195, 1.435, 11.484], [5.195, 6.57, 12.7], [3.773, 2.955, 5.825], [7.704, 4.504, 8.628], [8.149, 2.48, 14.225], [3.528, 4.573, 12.856], [3.962, 6.274, 6.104], [1.108, 8.76, 8.213], [2.434, 8.08, 10.402], [6.443, 4.4, 7.597], [5.823, 9.786, 6.647], [7.312, 9.922, 6.058], [7.123, 0.724, 9.833], [1.628, 7.661, 5.878], [4.942, 5.145, 13.334], [6.74, 1.768, 11.002], [0.986, 2.712, 8.705], [5.941, 8.342, 9.205], [6.418, 5.698, 6.605], [5.719, 9.681, 8.276], [1.787, 10.394, 11.59], [6.673, 7.125, 16.059], [4.353, 1.982, 8.283], [0.433, 1.247, 6.221], [5.031, 0.62, 6.174], [8.786, 10.09, 6.611], [6.142, 5.651, 15.99], [5.314, 8.191, 10.693], [3.258, 8.757, 13.004], [1.553, 7.498, 9.115], [9.752, 8.802, 6.348], [9.444, 0.815, 5.759], [1.853, 4.984, 5.782], [2.585, 3.911, 11.72], [0.137, 5.128, 10.407], [6.26, 7.205, 11.657], [10.241, 1.583, 12.074], [2.254, 2.417, 12.25], [6.768, 3.187, 14.431], [5.238, 2.345, 10.666], [0.121, 3.906, 9.352], [8.699, 10.322, 8.226], [7.525, 8.438, 9.469], [6.727, 5.884, 10.775], [6.151, 4.102, 13.196], [0.408, 6.607, 9.782], [1.432, 1.743, 9.909], [2.088, 3.343, 7.716], [1.254, 4.823, 11.544], [8.16, 9.971, 9.671], [4.499, 3.126, 9.448], [7.566, 3.183, 10.901], [6.909, 0.881, 12.344], [5.295, 6.881, 6.747], [4.304, 0.494, 19.428], [8.431, 0.508, 23.316], [8.103, 9.258, 21.503], [5.343, 5.76, 19.282], [8.039, 0.527, 17.962], [1.516, 9.326, 17.634], [10.872, 0.513, 23.265], [5.574, 9.265, 21.306], [3.377, 5.689, 17.498], [2.772, 3.865, 18.07], [1.741, 4.008, 21.792], [3.18, 4.007, 23.318], [5.622, 7.513, 23.265], [9.577, 5.758, 22.892], [1.306, 2.374, 17.556], [8.431, 4.008, 23.32], [2.854, 2.258, 21.504], [10.58, 2.338, 19.235], [10.652, 9.384, 19.146], [4.013, 9.217, 17.712], [8.031, 3.98, 17.748], [6.987, 9.23, 17.763], [3.181, 0.507, 23.318], [0.822, 6.198, 17.625], [9.379, 9.945, 16.906], [1.541, 0.608, 19.59], [8.103, 2.26, 21.504], [4.326, 5.758, 22.893], [4.326, 9.257, 22.891], [6.991, 4.01, 21.793], [9.452, 7.491, 15.886], [10.156, 6.071, 19.216], [2.901, 0.404, 17.993], [2.853, 9.258, 21.503], [3.992, 2.211, 17.641], [8.446, 5.948, 17.977], [4.231, 3.98, 19.451], [9.475, 4.059, 19.251], [5.53, 2.302, 14.965], [6.801, 4.001, 19.634], [1.356, 7.597, 19.666], [1.507, 3.918, 19.644], [5.458, 2.251, 19.206], [1.74, 0.508, 21.792], [9.577, 2.259, 22.893], [10.872, 4.014, 23.262], [10.826, 2.265, 21.308], [9.456, 0.54, 19.415], [8.432, 7.508, 23.317], [1.741, 7.508, 21.79], [9.576, 9.258, 22.892], [3.181, 7.507, 23.316], [10.825, 9.268, 21.306], [10.825, 5.767, 21.306], [5.494, 9.147, 19.17], [4.131, 7.392, 19.363], [9.803, 4.359, 16.326], [2.662, 7.578, 17.988], [2.853, 5.757, 21.503], [2.731, 9.214, 14.944], [6.991, 7.508, 21.792], [5.955, 5.04, 17.477], [6.99, 0.508, 21.791], [7.143, 4.427, 15.512], [8.104, 5.758, 21.506], [10.872, 7.513, 23.262], [6.605, 7.4, 19.669], [4.326, 2.257, 22.894], [5.576, 2.264, 21.309], [5.621, 4.012, 23.264], [5.622, 0.51, 23.264], [5.575, 5.767, 21.308], [8.924, 10.105, 14.03], [9.781, 9.194, 15.353], [2.91, 3.793, 15.89], [10.83, 1.75, 14.952], [7.955, 9.805, 12.473], [6.768, 0.492, 19.653], [3.064, 7.527, 15.877], [10.531, 2.749, 16.268], [9.547, 1.414, 13.764], [9.327, 7.945, 18.964], [0.902, 9.214, 14.716], [10.493, 5.983, 15.999], [8.06, 7.68, 17.278], [6.794, 2.188, 17.683], [3.894, 2.26, 15.672], [4.768, 5.492, 14.988], [1.337, 5.797, 14.956], [2.913, 5.64, 15.633], [3.185, 0.533, 15.783], [7.285, 8.108, 12.47]]}, "run_times": ["melt and quench of 2 cells with the learned potential PET-MAD, 64 runs (164 atoms): 2,013 to 5,082 s each on 4 vCPUs (AMD EPYC, Intel Xeon).", "r²SCAN relaxation, 128 runs (164 atoms): 107 to 628 s each on 16 vCPUs (AMD EPYC, Intel Xeon).", "HSE06 single point, 4 runs (164 atoms): 346 to 918 s each on 16 vCPUs (AMD EPYC, Intel Xeon)."]}